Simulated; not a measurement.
{"formula": "Sr3Pd3Sn", "space_group": "Cmcm", "property": "Mössbauer parameters", "of": {"nucleus": "119Sn"}, "method": {"name": "r²SCAN", "program": "dft", "known_error": "In our tests its isomer shifts missed 27 measured ones by 0.12 mm/s on average, and its splittings were typically a quarter off, and too large for tin(II)."}, "notes": ["The parameters are for atoms at rest. Velocities are for the γ ray of 23.87 keV. The splitting has the sign of eQVzz, for the excited level's tabulated quadrupole moment Q of −132 mb (Stone, IAEA, INDC(NDS)-0833, 2021).", "The isomer shift is against CaSnO₃ or SnO₂, from the density at the nucleus by a straight line that is fitted to the measured shifts of 27 sites. How well it ranks similar crystals hasn't been tested.", "Spin–orbit coupling is left out, which can move the gradients at and beside Sn. In our tests it moved some heavy elements' by next to nothing, and Bi's in Bi₂Se₃ by over half."], "values": {"sites": {"Sn": {"isomer_shift_mm_per_s": 1.8, "quadrupole_splitting_mm_per_s": 0.29, "Vzz_1e21_V_per_m2": -3.48, "asymmetry": 0.08, "Vzz_axis": "at 75° to its shortest bond (to Pd)"}}}, "structure": {"cell": {"a": 4.456, "b": 11.31, "c": 14.643}, "sites": [["Sr", "4c", 0, 0.0054, 0.25], ["Sr", "8f", 0, 0.2862, 0.1035], ["Pd", "4c", 0, 0.7039, 0.25], ["Pd", "8f", 0, 0.4258, 0.5909], ["Sn", "4a", 0, 0, 0]], "relaxed_in": "r²SCAN", "starting_structure": "a calculated one from the Alexandria database"}, "ground_state": {"method": "r²SCAN", "program": "dft", "energy_above_hull_meV_per_atom": 47, "magnetic_order": "none"}, "notes_on_the_results": {"notes": ["At Sn, a coarser mesh of k-points changes the quadrupole splitting by 0.02 mm/s.", "By Löwdin's projections, Sn's valence shell holds 1.33 s and 2.94 p electrons, of which the p orbital along the axis of Vzz holds 1.07 electrons, and the two across it 0.93 each on average. These counts move charge from anions to cations, so they compare only between sites with like neighbours, and to about 0.03 electron. In our tests an imbalance of under 0.2 electron followed the gradient poorly. In a few test crystals an s electron was worth about +3.6 mm/s of shift, and a p electron −0.4."]}, "run_times": {"this_property": ["r²SCAN single point with electric field gradients, 2 runs (14 atoms): 15 s (480 k-points) and 20 s (288 k-points) on 16 vCPUs (AMD EPYC).", "r²SCAN single point (14 atoms, 288 k-points): 22 s on 16 vCPUs (AMD EPYC).", "Together these used 15 vCPU-minutes."]}}